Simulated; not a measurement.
{"formula": "V2MoMnB4", "space_group": "Pmm2", "property": "electric field gradients and quadrupole couplings", "method": {"name": "r²SCAN", "program": "dft", "known_error": "In our tests on 74 crystals, none a known magnet or with a U, 83 quadrupole couplings lay typically 10% from the measured ones, but small ones can be far off, and in four salts with nearly degenerate d orbitals Fe's Mössbauer splittings were mostly 1.6 to 3 times too large."}, "notes": ["The gradients are for atoms at rest. Vzz is the tensor's principal value of largest size. A coupling is the size of eQVzz/h, for the isotope's tabulated quadrupole moment Q (Stone, IAEA, INDC(NDS)-0833, 2021). A site's number counts its element's sites in the structure's order.", "The gradients are those of the magnetic state, whose order, uneven filling of the orbitals or slight distortion can give a site a gradient or an asymmetry that the structure's symmetry forbids. Where it makes a site's atoms differ, the largest is given. An NQR line leaves out the hyperfine field of that order, which would split it.", "The remaining notes are on the crystal's structure and ground state.", "r²SCAN can give a metal moments that are too large, or that the real one lacks, and can choose the wrong order."], "caution": "Some of these results are doubtful; see the notes after them.", "structure": {"cell": {"a": 2.989, "b": 3.071, "c": 8.058}, "sites": [["V", "1a", 0, 0, 0], ["V", "1b", 0, 0.5, 0.4888], ["Mo", "1c", 0.5, 0, 0.7009], ["Mn", "1d", 0.5, 0.5, 0.2069], ["B", "1a", 0, 0, 0.2817], ["B", "1b", 0, 0.5, 0.7965], ["B", "1c", 0.5, 0, 0.4056], ["B", "1d", 0.5, 0.5, 0.9232]], "relaxed_in": "r²SCAN", "starting_structure": "a calculated one, made by putting other elements into a structure from the Materials Project or the Crystallography Open Database and relaxing it with the learned potential PET-OMat"}, "values": {"sites": {"V1": {"Vzz_1e21_V_per_m2": -1.43, "asymmetry": 0.3, "isotope": "51V", "quadrupole_coupling_size_MHz": 1.8, "highest_NQR_line_MHz": 0.382}, "V2": {"Vzz_1e21_V_per_m2": 0.78, "asymmetry": 0.98, "isotope": "51V", "quadrupole_coupling_size_MHz": 0.986, "highest_NQR_line_MHz": 0.19}, "Mo": {"Vzz_1e21_V_per_m2": 2.37, "asymmetry": 0.33, "isotope": "95Mo", "quadrupole_coupling_size_MHz": 1.26, "highest_NQR_line_MHz": 0.37}, "Mn": {"Vzz_1e21_V_per_m2": -2.43, "asymmetry": 0.66, "isotope": "55Mn", "quadrupole_coupling_size_MHz": 19.4, "highest_NQR_line_MHz": 5.42}, "B1": {"Vzz_1e21_V_per_m2": -0.21, "asymmetry": 0.08, "Vzz_axis": "along c", "isotope": "11B", "quadrupole_coupling_size_MHz": 0.208, "highest_NQR_line_MHz": 0.104}, "B2": {"Vzz_1e21_V_per_m2": -0.19, "asymmetry": 0.64, "Vzz_axis": "along b", "isotope": "11B", "quadrupole_coupling_size_MHz": 0.182, "highest_NQR_line_MHz": 0.097}, "B3": {"Vzz_1e21_V_per_m2": 0.13, "asymmetry": 0.2, "Vzz_axis": "along c", "isotope": "11B", "quadrupole_coupling_size_MHz": 0.124, "highest_NQR_line_MHz": 0.062}, "B4": {"Vzz_1e21_V_per_m2": 0.17, "asymmetry": 0.88, "Vzz_axis": "along c", "isotope": "11B", "quadrupole_coupling_size_MHz": 0.168, "highest_NQR_line_MHz": 0.094}}}, "ground_state": {"method": "r²SCAN", "program": "dft", "energy_above_hull_meV_per_atom": 22, "magnetic_order": "antiferromagnetic"}, "notes_on_the_results": {"notes": ["By Löwdin's projections, B1's p orbital along the axis of Vzz holds 0.97 electrons, and the two across it 0.91 each on average; B2's p orbital along the axis of Vzz holds 0.92 electrons, and the two across it 0.87 each on average; B4's p orbital along the axis of Vzz holds 0.93 electrons, and the two across it 0.89 each on average. These counts move charge from anions to cations, so they compare only between sites with like neighbours, and to about 0.03 electron. In our tests an imbalance of under 0.2 electron followed the gradient poorly.", "At V1, V2, Mo and Mn, a coarser mesh of k-points may change the gradient by up to a quarter, or by 0.04 × 10²¹ V/m² where it is small.", "Where the asymmetry is near 1, Vzz's sign and axis say little."]}, "run_times": {"this_property": ["r²SCAN single point with electric field gradients, 2 runs (16 atoms, spin-polarised): 44 s (576 k-points) and 53 s (1,248 k-points) on 16 vCPUs (AMD EPYC).", "r²SCAN single point (16 atoms, 576 k-points, spin-polarised): 46 s on 16 vCPUs (AMD EPYC).", "Together these used 38 vCPU-minutes."]}}